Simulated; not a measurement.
{"material": "amorphous Ge₃₉Si₁₇Se₄₄", "nominal_atomic_percent": {"Ge": 39.0, "Se": 44.0, "Si": 17.0}, "how_its_cells_were_made": "A learned potential (a NEP) cooled 6 melts of about 100 atoms (starting temperature 1200 K) at 0.7 K/ps, under 0.3 GPa, and another, PET-MAD, annealed them. VASP, in r²SCAN+rVV10 without spin, then relaxed each glass's atoms and volume at 0 K. The melts were cooled under a load, which was chosen to bring six trial glasses near their measured densities. So fast a quench leaves more disorder than a real glass has, and the composition may really crystallise or unmix.", "cell": "Number 5 of 6. One cell's values scatter about the glass's.", "atoms_in_the_cell": {"Ge": 39, "Se": 44, "Si": 17}, "structure": {"method": "A learned potential's quench, last relaxed in r²SCAN+rVV10 by our DFT code.", "cubic_cell_side_angstrom": 13.824, "positions_angstrom": {"Ge": [[6.37, 2.98, 8.13], [6.54, 3.7, 5.76], [8.49, 1.61, 3.23], [3.23, 4.61, 3.68], [4.58, 11.4, 13.05], [4.61, 13.2, 0.94], [7.62, 6.64, 2.53], [2.19, 3.46, 5.6], [2.44, 6.64, 2.29], [13.47, 8.1, 6.61], [11.78, 8.55, 4.82], [6.48, 11.86, 11.46], [3.38, 1.37, 6.21], [8.27, 1.64, 9.03], [4.48, 13.54, 9.86], [13.69, 4.33, 11.16], [5.96, 4.99, 9.62], [7.08, 12.94, 1.4], [12.35, 12.91, 5.6], [11.63, 6.12, 4.14], [4.28, 1.8, 8.41], [12.29, 5.67, 9.5], [9.51, 5.24, 3.19], [5.15, 1.97, 4.65], [7.72, 3.12, 1.41], [10.43, 3.41, 6.6], [13.68, 5.78, 7.46], [2.74, 1.05, 0.24], [8.77, 3.53, 4.8], [9.57, 13.28, 2.31], [8.24, 13.57, 10.71], [5.14, 5.57, 4.96], [3.58, 12.33, 3.05], [10.16, 4.89, 8.57], [0.21, 12.14, 8.57], [2.83, 7.02, 12.71], [12.01, 2.51, 3.12], [6.01, 7.16, 8.28], [0.89, 12.35, 5.11]], "Se": [[6.79, 10.83, 2.77], [10.7, 0.18, 0.21], [6.22, 7.6, 4.21], [9.71, 9.78, 4.95], [6.62, 0.27, 3.97], [1.78, 0.06, 3.49], [8.2, 11.32, 13.27], [0.69, 2.82, 9.27], [2.18, 4.95, 0.34], [4.69, 8.78, 9.63], [2.82, 0.77, 11.45], [8.66, 8.11, 0.97], [12.28, 0.46, 7.61], [11.89, 8.97, 11.9], [7.55, 4.87, 11.43], [0.03, 5.81, 3.02], [2.85, 12.07, 8.52], [9.36, 6.87, 7.36], [12.8, 9.75, 3.03], [7.16, 1.79, 13.3], [13.44, 12.66, 10.83], [10.1, 12.11, 10.13], [1.16, 8.52, 0.13], [10.58, 2.75, 11.72], [9.01, 13.44, 6.0], [2.61, 10.23, 2.46], [13.27, 9.4, 8.61], [9.84, 4.19, 1.07], [12.25, 5.9, 13.51], [2.74, 10.85, 11.63], [7.22, 10.92, 7.89], [3.91, 6.59, 6.85], [5.26, 9.14, 13.57], [12.02, 13.82, 3.37], [8.15, 8.4, 10.63], [0.97, 13.1, 0.3], [3.96, 4.45, 10.97], [13.49, 2.54, 1.13], [1.67, 8.63, 5.49], [4.13, 2.65, 2.61], [13.75, 2.75, 5.17], [4.49, 11.78, 5.26], [6.19, 5.01, 1.52], [1.08, 6.69, 10.91]], "Si": [[9.22, 1.04, 12.58], [0.98, 10.22, 4.01], [12.42, 4.51, 5.84], [7.15, 9.8, 0.82], [2.83, 3.55, 9.19], [9.48, 10.83, 8.34], [2.21, 4.99, 7.46], [10.06, 1.15, 7.4], [11.8, 8.03, 9.82], [2.82, 12.87, 6.36], [9.7, 8.54, 8.95], [13.54, 7.56, 12.59], [10.39, 11.57, 6.27], [6.6, 9.96, 9.9], [1.54, 12.74, 12.0], [13.78, 4.76, 0.97], [9.0, 3.58, 10.26]]}}, "density": {"method": "The volume that VASP's r²SCAN+rVV10 gave after the learned potential's quench.", "known_error": "It was about 4% under the measured density in 32 chalcogenide glasses and films.", "g_per_cm3": 4.26}, "thermal_conductivity": {"method": "Calculated by the harmonic theory of Allen and Feldman, in r²SCAN+rVV10 without spin, by our plane-wave PAW DFT code. That relaxed the cell's atoms again at its volume, to 0.003 eV/Å, and found its force constants by perturbation theory, at 300 eV and Γ. They were interpolated to 4×4×4 wavevectors, with the long-ranged forces of the Born charges. A mode's diffusivity sums its couplings to the others by the heat flux, and we gave that sum's delta function a Gaussian's standard deviation of 0.5 meV, which is four spacings of the lower half of the modes. The modes have Bose–Einstein statistics, and the structure is frozen at every temperature. Anharmonicity, the long free paths of sound waves, any electrons' heat and a film's interfaces are left out.", "known_error": "It usually reads low, and it failed its check on changes. For about 35 chalcogenide glasses and films at room temperature, it gave a median of about 0.75 of the measured value, and 0.6 to 1.15 for eight in ten. Most bulk selenides read about 0.7, as did Ge₂Sb₂Te₅, the best-measured film, while one laboratory's films and two Te-rich glasses mostly read high. It followed the changes among bulk Ge–Ga–Se glasses, but among like tellurides it did worse than assuming none. Other temperatures are unchecked, and many such glasses soften or crystallise below 600 K.", "at_300_k_w_per_m_k": 0.2, "along_x_y_and_z_at_300_k_w_per_m_k": [0.184, 0.204, 0.212], "by_temperature_w_per_m_k": {"100 K": 0.171, "150 K": 0.187, "200 K": 0.194, "250 K": 0.198, "300 K": 0.2, "400 K": 0.202, "500 K": 0.203, "600 K": 0.204}}, "dielectric_response": {"method": "Perturbation theory in r²SCAN+rVV10 by our DFT code, on one shifted k-point, with the ions' part from the harmonic modes at Γ. One soft mode can dominate that part in a cell.", "known_error": "These weren't checked against measurements, and defect levels in a quenched cell's gap can inflate them. In 99 chalcogenide cells the electronic constant was a median 6% above that of a method in VASP, and the static one 9%. In this cell, the program warned that the k-points may be too few for this response.", "electronic_dielectric_constant": 9.57, "static_dielectric_constant": 14.5, "mean_born_charges_e": {"Ge": 1.17, "Se": -1.71, "Si": 1.75}}, "run_times": ["r²SCAN+rVV10 relaxation, perturbation theory with a field and Allen–Feldman sums in our DFT code (100 atoms): 847 s on 16 vCPUs (AMD EPYC)."]}